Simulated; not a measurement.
{"formula": "K2LiGeBr5", "space_group": "Cmc2_1", "property": "orbital make-up of the electronic states", "method": {"name": "r²SCAN+rVV10, with Löwdin's projections of the states", "program": "our DFT code", "known_error": "In our tests on 61 crystals, our DFT code and VASP agreed within 0.05 eV on a centre and 1 point on a share nine times in ten, but another choice of orbitals often changes a share by 10 to 60% of itself, and typically moves a centre by 0.1 eV, or by 0.3 for an early metal's d and 0.7 for a metal's p."}, "notes": ["Our DFT code projects the states on free atoms' orbitals, made orthogonal by Löwdin's method, and our own script averages over energy, so counts and shares are approximate.", "A shell's centre is the mean energy of the middle 80% of its filled states, over all its element's atoms, and its marks are the means around their 10% and 90% points. Its count includes its share of the bonds, so a formally empty shell has one too.", "Energies are from the valence-band top, and states are counted down to −17 eV. A shell may have gaps between its marks, so its centre is a mean and needn't be a level. Weight in a distant band can pull a mark far out, and the centre too.", "The shares of the highest filled and the lowest empty state are means over any states that are degenerate with them. Those within 0.3 eV can differ, since a flatter band nearby can outweigh that state.", "The rest of the states lies in shells that aren't named, such as most elements' outer s, or in no orbital, as between the atoms. Most metals' empty p shells aren't projected on, so their neighbours' counts and shares take in part of that weight.", "These states are calculated without spin–orbit coupling, which would split Br 4p.", "The remaining notes are on the crystal's structure and ground state.", "The gap of a halide in r²SCAN+rVV10 is typically 25 to 35% too narrow, by our tests."], "caution": "The crystal's structure or ground state is in some doubt; see the notes after the results.", "structure": {"cell": {"a": 4.243, "b": 18.695, "c": 13.327}, "sites": [["K", "4a", 0, 0.1027, 0], ["K", "4a", 0, 0.1266, 0.3749], ["Li", "4a", 0, 0.4408, 0.2334], ["Ge", "4a", 0, 0.2126, 0.6607], ["Br", "4a", 0, 0.0553, 0.6349], ["Br", "4a", 0, 0.2794, 0.0188], ["Br", "4a", 0, 0.3056, 0.3037], ["Br", "4a", 0, 0.3533, 0.6815], ["Br", "4a", 0, 0.5004, 0.3954]], "relaxed_in": "r²SCAN+rVV10", "starting_structure": "a calculated one from the Alexandria database"}, "values": {"filled_shells": {"K 3p": {"electrons_per_atom": 6.0, "centre_eV": -12.46, "lower_mark_eV": -12.6, "upper_mark_eV": -12.3}, "Ge 4s": {"electrons_per_atom": 2.0, "centre_eV": -6.06, "lower_mark_eV": -8.4, "upper_mark_eV": -0.3}, "Ge 4p": {"electrons_per_atom": 1.6, "centre_eV": null, "lower_mark_eV": null, "upper_mark_eV": -2.3}, "Br 4p": {"electrons_per_atom": 5.6, "centre_eV": -1.8, "lower_mark_eV": -3.2, "upper_mark_eV": -0.8}}, "shares_within_0.3_eV_of_the_valence_band_top_percent": {"Br 4p": 75, "Ge 4s": 23, "Ge 4p": 1, "the rest": 2}, "shares_within_0.3_eV_of_the_conduction_band_bottom_percent": {"Ge 4p": 75, "Br 4p": 13, "the rest": 12}, "shares_of_the_highest_filled_state_percent": {"Br 4p": 75, "Ge 4s": 24, "Ge 4p": 1, "the rest": 1}, "shares_of_the_lowest_empty_state_percent": {"Ge 4p": 76, "Br 4p": 10, "the rest": 13}}, "ground_state": {"method": "r²SCAN+rVV10", "program": "our DFT code", "energy_above_hull_meV_per_atom": 20, "magnetic_order": "none"}, "notes_on_the_results": {"notes": ["Part of Ge 4p lies far down, among the s bands, which pull its lower mark down to −13.0 eV, and can pull its centre too, which comes out at −3.99 eV, so neither is given as a value.", "The highest energy at which K 3p holds most of the states is −12.19 eV, and the next band begins 4.60 eV above that.", "The remaining notes are on the crystal's structure and ground state.", "The crystal's relaxation moved far from the starting structure."]}, "run_times": {"this_property": ["Our DFT code, r²SCAN+rVV10 single point with density of states (18 atoms, 108 k-points, 980-point k-mesh for the density of states): 2.0 min on 16 vCPUs (AMD EPYC)."]}}